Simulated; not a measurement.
{"formula": "Ba5In6", "space_group": "P-6m2", "property": "magnetic ground state among collinear orders", "method": {"name": "r²SCAN", "program": "dft", "known_error": "On metals with no moment on V to Ni or in an f shell in our tests, it told rightly whether a magnet has a net moment or is an antiferromagnet in 4 of 7, gave moments to 7 of 18 that have no magnetic order, and made weak magnets' moments several times too large. Its competing phases and elements may have used any of our builds. Put on one zero, their energies agreed within 0.13 meV per atom in nine of ten, but about one magnetic run in fifty ended in another state."}, "notes": ["The moments are spins alone, and a site's is that within a sphere whose radius is about 0.4 of its atom's shortest bond.", "A label such as Ba1 counts that element's sites, in the structure's order."], "caution": "Some of these results are doubtful; see the notes after them.", "values": {"magnetic_order": "ferromagnetic", "kind_of_order_is_decided_in_this_method": false, "net_moment_μB_per_formula_unit": 0.83, "magnetisation_T": 0.024, "site_moments_μB": {"Ba1": 0.05, "In1": 0.26}, "spin_polarisation_at_fermi_level_percent": -20, "list_of_orders": [{"order": "parallel spins", "energy_meV_per_magnetic_atom": 0}, {"order": "spins opposed in all of the In1–In1 pairs at 11.65 Å", "energy_meV_per_magnetic_atom": 3.5}, {"order": "no moments", "energy_meV_per_magnetic_atom": 23}]}, "structure": {"cell": {"a": 6.36, "c": 11.651}, "sites": [["Ba", "1a", 0, 0, 0], ["Ba", "2h", "1/3", "2/3", 0.3291], ["Ba", "2i", "2/3", "1/3", 0.2031], ["In", "1c", "1/3", "2/3", 0], ["In", "2g", 0, 0, 0.3016], ["In", "3k", 0.8251, 0.1749, 0.5]], "relaxed_in": "r²SCAN", "starting_structure": "a calculated one from the Open Quantum Materials Database"}, "ground_state": {"method": "r²SCAN", "program": "dft", "energy_above_hull_meV_per_atom": 43}, "notes_on_the_results": {"notes": ["By their coarse meshes of k-points, the list's energies can be several meV off.", "The polarisation is averaged over about 0.1 eV, and is negative since it favours the minority spin.", "The magnetic order is undecided, since the lowest states are too close to rank with confidence. One of them has opposed spins and no net moment, and the values are for another. DFT often gives a metal weak moments that the real one lacks, so this one's may not be real.", "This is the lowest state found from five collinear starts. The list's distances and energies, per magnetic atom, are from rougher runs with fewer k-points, on the structure relaxed from parallel spins. With the two compared states relaxed and with the full k-points, the best other state lies within 0.1 meV per magnetic atom of it. The atoms that count as magnetic here are 1/6 of the In."]}}